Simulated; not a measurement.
{"formula": "Cs2Sn(NH2)6", "space_group": "P-3", "property": "band gap under pressure", "method": {"name": "r²SCAN+rVV10, from cells of slightly less and more volume with the shape and atoms relaxed, at 0 K", "program": "dft", "known_error": "In our tests of r²SCAN on nine mostly stiff crystals without moments, the gap's dE/d ln V was on average 1.0 eV from the measured one and its dE/dP 7 meV per GPa, though a soft crystal's error per GPa can be many times that."}, "notes": ["Its molecules, chains or layers are only weakly bound to one another, so the modulus, and any slope per GPa, is rough.", "The slopes leave out spin–orbit coupling, which can change them.", "The remaining notes are on the crystal's structure and ground state.", "The gap in r²SCAN+rVV10 is typically 20 to 30% too narrow, by our tests."], "structure": {"cell": {"a": 6.869, "c": 5.554}, "sites": [["Cs", "2d", "1/3", "2/3", 0.2402], ["Sn", "1a", 0, 0, 0], ["N", "6g", 0.1071, 0.3028, 0.7824], ["H", "6g", 0.0682, 0.2584, 0.6064], ["H", "6g", 0.1269, 0.7226, 0.7853]], "relaxed_in": "r²SCAN+rVV10", "starting_structure": "a calculated one from the Materials Project"}, "values": {"gap_slope_with_pressure_meV_per_GPa": 210, "gap_slope_with_log_volume_eV": -3.69, "least_direct_gap_slope_with_log_volume_eV": -3.69, "hydrostatic_bulk_modulus_GPa": 17.6}, "ground_state": {"method": "r²SCAN+rVV10", "program": "dft", "energy_above_hull_meV_per_atom": 0, "band_gap_eV": 3.37, "band_gap_with_spin_orbit_eV": 3.34, "magnetic_order": "none"}, "notes_on_the_results": {"notes": ["With 2% less and more volume (steps of 0.02 in ln V), and the shape and atoms relaxed, the pressure changes by +0.38 and −0.32 GPa, which is a bulk modulus of 17.6 GPa. Each 1% of volume changes a by 0.36% and c by 0.29%.", "The r²SCAN+rVV10 gap changes by +75 meV when squeezed and by −73 meV when stretched, so dE/d ln V is −3.69 eV and dE/dP is 209.8 meV per GPa.", "The gap stays direct, so the least direct gap has nearly the same slope."]}, "run_times": {"this_property": ["r²SCAN+rVV10 relaxation in a fixed cell, 7 runs (21 atoms, 180 k-points): from 8 s (1 step) to 19 s (7 steps) on 16 vCPUs (AMD EPYC), summing to 87 s.", "r²SCAN+rVV10 single point with band energies, 3 runs (21 atoms, 4×4×4 k-mesh, bands at 20 k-points): 4 to 7 s each on 16 vCPUs (AMD EPYC), summing to 16 s.", "Together these used 27 vCPU-minutes."]}}